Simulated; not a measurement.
{"what": "Modifying a surface, as before an etch: OH replaced by Br, on hydroxylated MgO(111), with 13.1 bridging OH per nm²", "coverage": "3 exchanges in the cell, which is 3.3 per nm², or 1/4 for each (1×1) cell of the unreconstructed face", "series": "The coverage changes, through 1, 3, 6, 9 and 12 in the cell.", "method": "Plane-wave PAW DFT in our DFT code, with a smooth cutoff centred on 570 eV, a Γ-centred 2×2 mesh, a dipole correction, and Gaussian smearing of 0.02 eV, extrapolated to zero. Slabs and gases were relaxed in r²SCAN+rVV10. RPBE, rev-vdW-DF2 and HSE06 are single points on the r²SCAN+rVV10 structures and lattice, and of those only rev-vdW-DF2 has dispersion. The cell keeps the untreated lattice, so a modified layer can be strained. Energies have no zero-point, thermal or spin–orbit terms, and none is a barrier. Each slab's energy had a search for lower electronic states, spin-polarised ones included (a lighter one in HSE06). Each gas is the lowest of a few shapes, in each functional's own lowest spin, which needn't be the measured ground state.", "starting_surface": "Mg₃₆H₂₄O₄₈, over 91.5 Å². The slab was cut from the bulk crystal, with 3 layers of Mg, of which the lowest is held. Both its outer planes are of OH.", "search": "Basin hopping with short anneals, on the learned potentials PET-MAD-XS and PET-MAD-S (1.6), which have no spin, tried 8,422 structures, with the added atoms on the surface, in its bonds and beneath it. The lowest structures at a lower coverage (repeated at other sites) and with other added elements were also tried here, first on a learned potential. The surface's own atoms could move, but none was added or lost beyond the exchange, which fixes only the net composition. A structure didn't count if a molecule had come off (but for a hydride that hydrogen bonds hold), if two like added atoms had bonded, if one lay among the held atoms, or if it stood over 6 Å above the starting top. DFT calculated 10 of them and relaxed 3, with PET-MAD-S choosing the optimiser's steps. The lowest in this cell needn't be the real surface's form, nor one that it can reach.", "known_errors": "This surface's values haven't been checked against measurements. On elemental metals, r²SCAN+rVV10 overbound 14 measured adatoms by a mean 12% of their bonds (0.41 eV), and RPBE erred by 5%. Against nine measured enthalpies of reactions among main-group gases, the bare electronic energies were off by a mean 2% (0.16 eV) in r²SCAN+rVV10, 8% in RPBE, 5% in rev-vdW-DF2 and 2% in HSE06. Against four of tungsten's fluorides, which also lack spin–orbit coupling, r²SCAN+rVV10 overbound by a mean 7% (0.9 eV). Removal energies haven't been checked against measurements, and aren't etch rates. They can jump by several eV between coverages, with how well the hole heals. Of about 1,600 whose remaining atoms another calculation also reached, a fifth were over 10% lower with the rest in its lowest known form. RPBE's removal energies can be far below the others'. In one test each on Si, TiN and HfO₂, relaxing the slabs in RPBE at its own volume raised them by 1, 5 and 19% (up to 0.65 eV), which closed under a fifth of that difference. A second search, twice as hard and from another seed, ended over 0.05 eV a cell above or below the first in 3 of 78 plain overlayers, and in 33 of 76 rebuilt layers. Those 33 differed by a median 3% of the mean reaction energy (0.04 eV), and four by over 10%. On the same structures and one k-point, VASP differed from our DFT code by a mean 0.7% in both 173 reaction energies (0.01 eV) and 100 removal energies (0.03 eV).", "lowest_structure_in_r²SCAN+rVV10": "The added atoms lie on the surface, and break none of its back bonds.", "reaction_energies_eV (negative is downhill)": [{"reaction": "OH(surface) + HBr(g) → Br(surface) + H₂O(g)", "mean_from_the_starting_surface": {"r²SCAN+rVV10": -0.11, "RPBE": 0.04, "rev-vdW-DF2": -0.06, "HSE06": -0.1}, "methods_on_its_sign": "they disagree, though the two with dispersion agree", "mean_from_1_to_3_in_the_cell": {"r²SCAN+rVV10": 0.04, "RPBE": 0.21, "rev-vdW-DF2": 0.09, "HSE06": 0.06}}, {"reaction": "OH(surface) + 1/2 Br₂(g) → Br(surface) + 1/2 O₂(g) + 1/2 H₂(g)", "mean_from_the_starting_surface": {"r²SCAN+rVV10": 1.85, "RPBE": 1.93, "rev-vdW-DF2": 1.92, "HSE06": 1.97}, "methods_on_its_sign": "they agree"}], "taking_off_an_atom": {"about": "The energy to take one atom of the surface into the gas, alone or with ligands from within 5 Å. PET-MAD-S ranked up to 12 unlike atoms that have enough within that reach, mostly with only their own and the nearest others, and DFT relaxed what the easiest of those left behind. That had no further search, so each value is an upper bound on its reaction's energy in this cell. A lone atom was taken from a modified site. Bonds and moves are net changes, since a like atom can drop into the hole. Only these products were tried.", "from_this_surface": [{"leaves_as": "MgBr₂(g)", "its_unpaired_electrons_in_r²SCAN+rVV10": 0, "energy_eV": {"r²SCAN+rVV10": 5.54, "RPBE": 2.8, "rev-vdW-DF2": 4.7, "HSE06": 4.45}, "methods_on_the_sign": "they agree", "bonds_cut": {"Mg–O": 5, "Mg–Br": 5}, "its_ligands": "It had 1 of its 2 ligands, and took 1 from other atoms.", "atoms_tried": 2, "largest_move_of_the_rest_Å": 1.13}]}, "the_modified_layer": {"about": "All in r²SCAN+rVV10, as means over each group. For the surface's own atoms, two numbers are the values before and after the modification. Bonds are judged by distance. A back bond joins two of the starting surface's atoms, other than H and terminal groups, and counts as broken once it's 25% longer or another atom has gone into it. ICOHP (more negative for a stronger covalent bond, and not a bond energy) and the bond order ICOBI come from our DFT code's own, still provisional projection, and compare only between bonds of the same elements. Bader's charges are left out where their basins are in doubt. Löwdin's depend on the projection, and show only trends. An H on an anion can lie near enough to Mg to count as bonded to it, here and in the removals, which is only a contact.", "added_atoms": [{"atoms": "3 Br, bonded to 3 Mg", "height_over_those_Å": 2.11, "Bader_charge_e": -0.85, "Löwdin_charge_e": -0.65, "Br–Mg": {"length_Å": 2.747, "ICOHP_eV": -0.94, "ICOBI": 0.13}}], "lowest_and_highest_added_atom_over_the_starting_top_Å": [0.09, 0.09], "mean_distance_to_the_nearest_like_added_atom_Å": {"Br": 5.14}, "the_surface's_atoms": [{"atoms": "9 Mg, bonded to 1 Br of the added atoms", "rise_Å": -0.01, "Bader_charge_e": [1.75, 1.74], "change_of_Löwdin_charge_e": -0.02, "back_bonds_an_atom": {"before": 6.0, "kept": 5.0, "lost_in_the_exchange": 1.0}, "kept_back_bonds": {"to": "O", "length_Å": [2.067, 2.044], "ICOHP_eV": [-1.42, -1.43], "ICOBI": [0.136, 0.141]}}], "broken_back_bonds_in_the_cell": 0}, "levels_eV": {"about": "The edges are the highest filled and lowest empty levels on the mesh, from the vacuum over the top face. The whole slab's are often states of its untreated back, so the upper half's take only levels with a third or more of their weight above about the starting slab's middle, and can jump by 1 eV or more as a level crosses that share. They are a thin slab's, which may be surface states, and aren't the bulk's ionisation energy or electron affinity.", "edges": {"r²SCAN+rVV10": {"before": {"whole_slab": [-3.83, -0.58], "upper_half": [-3.83, -0.58]}, "after": {"whole_slab": [-6.37, -3.47], "upper_half": [-6.37, "none near the gap"]}}, "HSE06": {"before": {"whole_slab": [-4.51, -0.66], "upper_half": [-4.51, -0.66]}, "after": {"whole_slab": [-6.96, -3.6], "upper_half": [-6.96, "none near the gap"]}}}, "rise_of_the_vacuum_level_over_the_held_atoms'_potential": {"r²SCAN+rVV10": 2.92, "RPBE": 2.8, "rev-vdW-DF2": 2.82, "HSE06": 2.96}}, "other_structures": {"others_that_r²SCAN+rVV10_relaxed_to_within_0.01_to_0.2_eV_a_cell": 0, "some_with_other_sites_or_bonds (which needn't be the next lowest)": [{"r²SCAN+rVV10_energy_above_this_one_eV_a_cell": 1.5, "added_atoms": "1 Br bonded to 1 Mg; 1 Br bonded to 3 Mg; 1 Br bonded to 4 Mg. Broken bonds of the surface's own: 3."}]}, "structure": {"about": "Relaxed in r²SCAN+rVV10, in Cartesian Å, and without its 60 deepest atoms.", "cell": [[10.276, 0.0, 0.0], [-5.138, 8.899, 0.0], [0.0, 0.0, 28.0]], "added": ["Br 5.99 1.48 10.99", "Br -1.71 5.93 10.99", "Br 0.85 1.48 10.99"], "others": ["H 3.42 5.93 10.88", "H 6.09 4.41 10.83", "H 0.78 4.38 10.83", "H -4.19 7.45 10.83", "H 3.41 2.87 10.83", "H 0.78 7.48 10.83", "H 8.54 0.09 10.83", "H -1.71 8.90 10.82", "H 8.56 2.96 10.82", "O 3.42 5.93 9.92", "O 5.98 4.46 9.88", "O 0.87 4.45 9.88", "O 3.42 8.88 9.88", "O 5.98 7.40 9.88", "O 0.87 7.41 9.88", "O 3.42 2.98 9.88", "O -1.71 8.90 9.86", "O 8.56 2.96 9.86", "Mg 4.27 4.46 8.90", "Mg 4.27 7.40 8.90", "Mg 1.72 5.93 8.90", "Mg -3.42 8.85 8.87", "Mg -0.83 4.42 8.87", "Mg -0.83 7.44 8.87", "Mg 6.86 3.01 8.87", "Mg 4.24 1.49 8.87", "Mg 9.38 1.47 8.87", "Mg 1.73 3.00 8.87", "Mg 1.73 8.86 8.87", "Mg 6.80 5.93 8.87", "O 0.01 0.02 7.67", "O -0.03 5.93 7.67", "O 5.15 2.94 7.67", "O -2.55 4.47 7.67", "O -2.55 7.39 7.67", "O 2.54 1.48 7.67", "O 0.01 2.93 7.67", "O 5.15 0.03 7.67", "O 7.67 1.48 7.67", "O 2.57 4.45 7.63", "O 2.57 7.41 7.63", "O 5.13 5.93 7.63"]}, "run_times": ["r²SCAN+rVV10 relaxation of the starting surface in our DFT code, with other functionals' single points (108 atoms): 1,101 s on 16 vCPUs (Intel Xeon).", "r²SCAN+rVV10 relaxations of a gas in our DFT code, with other functionals' single points, 6 runs (2 to 3 atoms): 29 to 800 s each on 8 vCPUs (AMD EPYC).", "relaxations with the treatment undone, on the learned potential PET-MAD-S (1.6): 88 s on 16 vCPUs (AMD EPYC).", "HSE06 single points in our DFT code, from r²SCAN+rVV10's states (108 atoms): 706 s on 32 vCPUs (AMD EPYC 9755).", "basin hopping on the learned potentials PET-MAD-XS and PET-MAD-S (1.6), 2 runs (105 atoms): 1,295 to 1,363 s each on 16 vCPUs (AMD EPYC).", "r²SCAN+rVV10 relaxations of a coverage's candidates in our DFT code, with other functionals' single points (105 atoms): 704 s on 16 vCPUs (AMD EPYC).", "relaxations with a learned potential, and not DFT, 3 runs (105 atoms): 1 s each on one shared H100.", "r²SCAN+rVV10 relaxations of the surfaces that products leave behind, in our DFT code, with other functionals' single points (102 atoms): 550 s on 16 vCPUs (Intel Xeon).", "HSE06 single points in our DFT code, from r²SCAN+rVV10's states (105 atoms): 41 s on one H100."]}